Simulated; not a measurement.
{"material": "amorphous Ge₁₆Te₆₃Se₂₁", "nominal_atomic_percent": {"Ge": 16.0, "Se": 21.0, "Te": 63.0}, "how_its_cells_were_made": "A learned potential (a NEP) cooled 6 melts of about 100 atoms (starting temperature 1200 K) at 0.7 K/ps, under 0.3 GPa, and another, PET-MAD, annealed them. VASP, in r²SCAN+rVV10 without spin, then relaxed each glass's atoms and volume at 0 K. The melts were cooled under a load, which was chosen to bring six trial glasses near their measured densities. So fast a quench leaves more disorder than a real glass has, and the composition may really crystallise or unmix.", "cell": "Number 1 of 6. One cell's values scatter about the glass's.", "atoms_in_the_cell": {"Ge": 16, "Se": 21, "Te": 63}, "structure": {"method": "A learned potential's quench, last relaxed in r²SCAN+rVV10 by our DFT code.", "cubic_cell_side_angstrom": 15.116, "positions_angstrom": {"Ge": [[0.64, 8.56, 14.69], [7.25, 7.6, 4.37], [7.49, 1.91, 1.5], [9.84, 7.41, 10.33], [10.77, 12.23, 13.6], [12.42, 8.69, 4.61], [0.42, 13.78, 0.23], [13.34, 12.76, 11.99], [6.21, 7.64, 11.0], [7.5, 7.51, 7.51], [6.26, 14.47, 0.01], [12.02, 8.59, 7.74], [13.89, 8.99, 1.23], [8.15, 11.3, 0.05], [2.87, 10.89, 14.28], [10.07, 8.0, 1.84]], "Se": [[0.93, 10.31, 12.99], [12.54, 10.75, 12.99], [4.98, 8.43, 12.85], [13.02, 10.26, 6.32], [2.86, 8.86, 0.42], [14.36, 8.02, 3.38], [1.99, 13.1, 7.88], [3.2, 12.54, 9.81], [2.63, 12.72, 0.63], [10.73, 9.74, 3.31], [8.31, 7.33, 12.1], [11.79, 14.31, 12.98], [8.41, 9.02, 5.93], [6.09, 6.28, 6.01], [6.62, 9.06, 9.12], [6.35, 12.34, 1.18], [11.56, 6.98, 5.99], [5.23, 0.82, 1.5], [8.35, 0.36, 14.85], [11.83, 6.87, 11.45], [10.28, 12.08, 0.79]], "Te": [[0.02, 4.27, 10.47], [2.81, 5.82, 11.77], [7.19, 4.39, 14.95], [9.11, 5.72, 8.49], [10.84, 3.31, 1.39], [5.61, 8.73, 2.64], [2.91, 1.44, 10.59], [6.44, 2.27, 8.28], [2.34, 2.76, 4.59], [3.42, 9.96, 9.69], [9.59, 2.93, 12.13], [13.96, 0.5, 3.33], [15.03, 1.21, 12.57], [10.68, 4.63, 14.09], [12.9, 1.37, 6.97], [8.45, 11.64, 12.59], [9.2, 1.3, 4.87], [1.19, 4.59, 8.0], [7.03, 12.95, 8.76], [2.61, 2.04, 7.93], [0.65, 7.65, 7.36], [0.08, 6.26, 13.74], [13.22, 12.48, 9.4], [10.97, 3.08, 6.0], [3.47, 3.63, 13.37], [10.12, 9.73, 9.08], [13.99, 4.82, 2.37], [10.86, 0.08, 3.03], [4.86, 5.68, 9.9], [5.0, 11.17, 12.73], [13.77, 11.61, 1.42], [4.45, 4.8, 0.56], [9.31, 13.02, 7.08], [12.27, 1.02, 9.69], [0.66, 13.65, 12.57], [14.52, 4.21, 4.9], [13.46, 7.02, 9.27], [4.27, 13.09, 4.52], [5.55, 11.14, 5.98], [9.05, 1.59, 8.94], [13.59, 2.36, 0.84], [4.65, 14.2, 13.05], [0.88, 8.75, 9.9], [1.57, 5.78, 1.5], [5.6, 0.59, 10.58], [8.64, 14.46, 10.56], [3.35, 9.5, 6.79], [7.94, 8.72, 0.49], [11.96, 7.57, 0.1], [0.03, 14.41, 8.89], [5.27, 0.07, 6.31], [8.93, 5.97, 3.09], [12.32, 3.68, 10.41], [8.2, 12.81, 4.56], [0.51, 11.89, 3.42], [1.26, 1.37, 0.04], [14.19, 13.44, 5.26], [11.21, 12.87, 4.61], [3.08, 8.66, 3.96], [2.88, 5.85, 4.04], [6.76, 3.36, 12.42], [5.14, 2.3, 4.72], [1.71, 0.49, 3.06]]}}, "density": {"method": "The volume that VASP's r²SCAN+rVV10 gave after the learned potential's quench.", "known_error": "It was about 4% under the measured density in 32 chalcogenide glasses and films.", "g_per_cm3": 5.22}, "thermal_conductivity": {"method": "Calculated by the harmonic theory of Allen and Feldman, in r²SCAN+rVV10 without spin, by our plane-wave PAW DFT code. That relaxed the cell's atoms again at its volume, to 0.003 eV/Å, and found its force constants by perturbation theory, at 300 eV and Γ. They were interpolated to 4×4×4 wavevectors. The long-ranged forces of the Born charges are left out in this cell, where the filled and empty levels at that k-point, which may be a defect's, lie within 0.5 eV, and the levels there are smeared by 0.05 eV. A mode's diffusivity sums its couplings to the others by the heat flux, and we gave that sum's delta function a Gaussian's standard deviation of 0.29 meV, which is four spacings of the lower half of the modes. The modes have Bose–Einstein statistics, and the structure is frozen at every temperature. Anharmonicity, the long free paths of sound waves, any electrons' heat and a film's interfaces are left out.", "known_error": "It usually reads low, and it failed its check on changes. For about 35 chalcogenide glasses and films at room temperature, it gave a median of about 0.75 of the measured value, and 0.6 to 1.15 for eight in ten. Most bulk selenides read about 0.7, as did Ge₂Sb₂Te₅, the best-measured film, while one laboratory's films and two Te-rich glasses mostly read high. It followed the changes among bulk Ge–Ga–Se glasses, but among like tellurides it did worse than assuming none. Other temperatures are unchecked, and many such glasses soften or crystallise below 600 K.", "cautions": ["Some of these results are doubtful; see the notes after them."], "at_300_k_w_per_m_k": 0.131, "along_x_y_and_z_at_300_k_w_per_m_k": [0.154, 0.107, 0.131], "by_temperature_w_per_m_k": {"100 K": 0.124, "150 K": 0.128, "200 K": 0.129, "250 K": 0.13, "300 K": 0.131, "400 K": 0.131, "500 K": 0.131, "600 K": 0.131}, "notes_on_the_results": {"cautions": ["In this cell, some interpolated modes away from Γ are imaginary, and are left out."]}}, "run_times": ["r²SCAN+rVV10 relaxation, perturbation theory and Allen–Feldman sums in our DFT code (100 atoms): 3,466 s on 16 vCPUs (AMD EPYC)."]}